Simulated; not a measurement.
{"formula": "BeTe", "space_group": "F-43m", "property": "shifts of the vibrations at Γ with pressure", "method": {"name": "harmonic modes at Γ, from force constants by perturbation theory in r²SCAN, in cells with 2% less and more volume, with the shape and atoms relaxed", "program": "The DFT code, with our own scripts for the modes and their slopes", "known_error": "In our tests on 14 insulators without moments, half of 62 measured slopes, all under 10 cm⁻¹ per GPa, were met within 0.4, and nine in ten within 1.1."}, "notes": ["A Grüneisen parameter is −d ln ν/d ln V, and a slope is that times the frequency over the bulk modulus, both at zero pressure and 0 K.", "Polar modes are taken at their transverse frequencies.", "In our tests, two codes' Grüneisen parameters differed by up to 0.15 for lines above 170 cm⁻¹, and mostly by up to 0.4 for those from 90 to 150, and none under 90 was compared.", "The values leave out spin–orbit coupling.", "The remaining notes are on the crystal's structure and ground state.", "The gap in r²SCAN is typically 20 to 30% too narrow, by our tests.", "With spin–orbit coupling a gap in r²SCAN is usually too narrow, so it needn't be nearer the real one than the gap without."], "values": {"highest_mode_slope_cm-1_per_GPa": 10.9, "highest_mode_gruneisen_parameter": 1.42, "least_gruneisen_parameter_of_modes_from_50_cm-1": 1.42, "modes": [{"frequency_cm-1": 456, "symmetry": "T2", "allowed_in": "Raman and infrared", "gruneisen_parameter": 1.42, "slope_cm-1_per_GPa": 10.9, "kinetic_energy_and_motion": "Be 93%"}], "bulk_modulus_GPa": 59}, "measured": ["The measured highest Raman-active phonon that isn't an LO mode is about 461 cm⁻¹, by Raman scattering, on a film (quoted by Shoker et al., Scientific Reports, 2022).", "A measured frequency includes anharmonicity, which a harmonic one leaves out, and a mode that the measurement doesn't see can lie higher.", "Measured: bulk modulus 66.8 GPa (zinc blende (B3), powder, 300 K).", "Measured: bulk modulus 66.8 GPa."], "structure": {"cell": {"a": 5.658}, "sites": [["Be", "4a", 0, 0, 0], ["Te", "4c", 0.25, 0.25, 0.25]], "relaxed_in": "r²SCAN", "starting_structure": "a calculated one from the Materials Project"}, "ground_state": {"method": "r²SCAN", "program": "dft", "energy_above_hull_meV_per_atom": 0, "magnetic_order": "none"}, "notes_on_the_results": {"notes": ["A separate calculation of its harmonic spectrum, by frozen waves, found no imaginary mode at its own wavevectors."]}, "run_times": {"this_property": ["r²SCAN relaxation in a fixed cell, 3 runs (2 atoms, 9×9×9 k-mesh, 1 step): 2 to 6 s each on 4 vCPUs, summing to 10 s.", "r²SCAN DFPT Γ-point phonons with their ground state, 3 runs (2 atoms, 6×6×6 k-mesh): 4 to 11 s each on 4 vCPUs, summing to 19 s.", "Together these used 1.9 vCPU-minutes."]}}